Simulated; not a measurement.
{"material": "amorphous SiO₂/largely crystalline HfO₂ with an oxide layer of 75% Ti and 25% Li", "family": "dipole layers between amorphous silica and largely crystalline hafnia", "design": {"dopant": "Li", "codopant": "Ti", "share": 75}, "added_cations_1e14_per_cm2": {"Li": 1.81, "Ti": 5.44}, "method": "Learned potentials made this structure. NEP89 quenched the two films, and PET-MAD relaxed them, and then, with every mass set to 25 u, melted the middle of the stack at 5000 K, held it at 3200 K for 4.5 ps, cooled it to 1400 K in 9 ps and then to 100 K, and relaxed it. r²SCAN at 500 eV (PAW, Γ point, dipole correction) then relaxed it for up to 12 steps, towards 0.12 eV/Å. Atoms tagged 0 stayed where the potentials put them, and those tagged 2 moved as one body. The undoped stacks' and crystalline oxides' values were calculated beforehand in the DFT code, with the same PAW files. A threshold shift is the vacuum step of a blank, which is the same stack with a layer of HfO₂, less this stack's.", "check_against_measurements": "This method missed its check: for six elements, differences between mean shifts were 0.32 V off, where 0.25 was allowed and predicting no change gives 0.44. That supports a large change's direction, and not its size. The other quantities are unchecked. No measured shift was compared for Li. Measured with Ti alone, in other stacks: about +0.25 V for 1 nm of its oxide (Maeng et al., Applied Physics Letters 96, 082905, 2010).", "limits": "There is no silicon channel, gate metal or fixed charge, and the layer was put at the interface by hand. The potentials have no explicit long-range electrostatics. PET-MAD's energies favour large dipoles more than r²SCAN's do, so it probably exaggerates differences between layers. The slab's free faces can set its gap. The melt's height is fixed by an assumed volume for each oxide, which the added thickness mostly repeats.", "note": "This is one small glass. Its step scatters from glass to glass by 0.6 to 1.2 V, depending on the layer, so only the mean of many is a prediction. A state's shares are as the DFT code divides it among the atoms, and another division would give other shares.", "zero_of_the_shifts": "The blank only adds HfO₂ to HfO₂, which should shift nothing, yet its vacuum step lies 0.26 ± 0.05 V from that of the stack with no layer, for an unknown cause. So the zero of these shifts is unsure by about that much, and those from the blank were mostly more negative than the measured ones.", "threshold_shift_of_all_cells_V": {"mean": -0.454, "standard_error": 0.077, "cells": 128, "mean_from_the_stack_with_no_layer": -0.189}, "r2SCAN": {"vacuum_step_hafnia_less_silica_eV": -1.232, "slab_gap_eV": 3.66, "highest_filled_state_shares": {"O": 0.93, "Si": 0.0, "Hf": 0.03, "Ti": 0.04, "Li": 0.0}, "lowest_empty_state_shares": {"O": 0.2, "Si": 0.0, "Hf": 0.03, "Ti": 0.77, "Li": 0.0}, "threshold_shift_V": 0.002, "largest_force_left_eV_per_angstrom": 0.091, "dopants": {"Li": {"effective_coordination_number": 2.79, "oxygen_bond_angstrom": 1.95, "share_of_its_oxygens_on_Si": 0.17, "share_of_its_oxygens_on_Hf": 0.5}, "Ti": {"effective_coordination_number": 4.36, "oxygen_bond_angstrom": 1.873, "share_of_its_oxygens_on_Si": 0.1, "share_of_its_oxygens_on_Hf": 0.6}}, "Si_O_Si_bridges": 48, "oxygens_on_one_Si": 1, "O_O_bonds": 0}, "structure_from_the_learned_potentials": {"cell_angstrom": [10.5, 10.5, 29.0], "elements": "O Si O O Si Si O O O O O Si O Si O Si O O Si O O O O Si Si O Si O Si O Si O O O Si Si O O Si O O O Si O Si O Si Si Si O O O Si Si O O O Si O O O O O O O Si O O O O O O O O O Hf Hf O O O O O O O O Hf O O O O O O O Hf O O O O O O Hf Hf O O O O Hf O Hf Hf O O O Hf Hf O O O O Hf O O O Hf O Hf O O O Hf Hf Hf O Hf O Hf O Hf Hf Hf Hf O O Hf Ti Ti O O Ti O O O Li O O O Ti Ti O Ti O O Li O O", "tags": "100000110010011000101101101111001010101110010001001100001110001000001010212211122222122112221212211112211111122111121221112122222222221111221111111111111111111111111", "positions_angstrom": [[8.451, 9.436, 9.82], [5.124, 1.172, 6.414], [5.323, 3.706, 8.752], [8.865, 1.651, 6.117], [7.66, 2.62, 6.636], [10.136, 1.412, 7.087], [7.646, 1.368, 12.542], [3.606, 0.314, 10.871], [8.237, 4.099, 6.384], [4.528, 6.225, 8.758], [10.109, 0.384, 12.231], [8.641, 9.618, 8.244], [7.549, 8.554, 5.393], [3.395, 1.024, 12.496], [3.186, 2.542, 11.941], [0.167, 6.698, 8.778], [8.772, 8.165, 7.542], [3.753, 8.69, 9.219], [2.84, 10.017, 9.685], [9.89, 0.076, 7.966], [9.845, 4.298, 10.364], [5.045, 0.893, 12.862], [0.75, 8.021, 7.982], [9.733, 7.302, 11.759], [0.825, 9.849, 11.928], [2.434, 0.303, 8.278], [7.317, 8.711, 10.693], [8.132, 7.74, 11.734], [2.296, 3.491, 11.051], [3.23, 4.371, 10.093], [5.025, 7.752, 8.803], [9.002, 6.321, 5.574], [6.113, 1.761, 10.472], [10.246, 2.674, 8.116], [9.149, 1.654, 12.002], [6.013, 2.256, 8.949], [3.276, 9.476, 15.002], [3.163, 4.462, 7.355], [10.236, 2.849, 9.704], [1.378, 4.457, 11.999], [6.478, 9.782, 11.512], [3.552, 1.296, 6.034], [1.809, 5.321, 7.053], [2.049, 10.457, 12.834], [9.44, 5.14, 6.602], [1.423, 5.681, 8.606], [2.34, 0.419, 6.668], [10.262, 4.43, 11.953], [8.935, 7.883, 5.934], [7.305, 10.165, 7.52], [1.393, 9.641, 10.414], [5.085, 1.709, 16.275], [4.047, 4.688, 8.747], [1.264, 8.144, 6.433], [5.156, 1.198, 8.052], [0.493, 4.634, 6.332], [6.265, 7.811, 9.87], [6.271, 0.861, 11.809], [9.174, 1.832, 10.384], [9.471, 5.82, 8.08], [0.996, 1.225, 6.263], [10.416, 8.448, 5.529], [9.746, 5.866, 12.546], [2.024, 6.709, 6.186], [6.22, 2.295, 5.924], [6.49, 9.203, 6.472], [7.465, 2.416, 8.24], [5.609, 8.139, 7.327], [10.242, 7.096, 10.253], [2.268, 9.375, 6.146], [1.254, 2.553, 10.206], [5.518, 10.246, 5.737], [4.412, 4.983, 23.557], [0.466, 6.582, 17.729], [6.897, 10.232, 21.79], [8.372, 3.232, 23.177], [9.713, 6.507, 19.467], [3.387, 8.538, 18.886], [8.336, 4.89, 19.785], [1.647, 3.229, 21.791], [4.414, 8.481, 23.554], [6.894, 3.233, 21.794], [9.619, 3.24, 21.589], [4.415, 1.482, 23.554], [4.246, 6.608, 15.878], [5.782, 4.983, 22.084], [4.372, 10.234, 21.597], [0.228, 1.416, 15.103], [0.458, 10.282, 17.972], [1.647, 6.728, 21.793], [1.972, 1.477, 23.604], [9.667, 1.484, 23.543], [8.06, 3.436, 17.75], [0.533, 4.979, 22.076], [6.822, 5.467, 16.208], [7.226, 8.483, 23.605], [1.971, 4.976, 23.606], [0.245, 1.502, 19.926], [8.663, 9.366, 17.796], [2.814, 0.557, 19.366], [9.444, 2.559, 16.044], [0.536, 8.478, 22.074], [4.368, 6.734, 21.599], [3.179, 5.352, 18.954], [8.819, 7.523, 15.745], [5.356, 1.619, 19.778], [4.563, 10.091, 19.434], [2.54, 3.925, 16.34], [6.9, 5.155, 18.328], [0.537, 1.478, 22.073], [7.227, 1.481, 23.604], [6.037, 10.179, 17.992], [5.686, 8.493, 20.075], [6.927, 8.424, 17.328], [4.271, 3.431, 19.501], [1.972, 8.48, 23.605], [8.184, 6.874, 18.253], [6.896, 6.732, 21.795], [1.649, 10.229, 21.788], [1.621, 4.662, 17.896], [2.443, 2.993, 18.85], [0.119, 3.01, 17.718], [9.665, 4.984, 23.55], [9.354, 3.138, 19.406], [9.667, 8.48, 23.545], [8.373, 6.73, 23.178], [4.367, 3.237, 21.599], [9.62, 6.733, 21.589], [7.225, 4.982, 23.607], [3.117, 3.228, 23.183], [8.373, 10.23, 23.175], [5.784, 1.481, 22.083], [9.623, 10.232, 21.589], [3.119, 10.228, 23.18], [10.343, 8.416, 19.906], [6.614, 1.772, 17.705], [5.711, 6.905, 18.036], [4.323, 6.954, 19.447], [3.119, 6.728, 23.183], [5.785, 8.482, 22.082], [9.574, 10.309, 19.421], [5.531, 3.562, 17.971], [0.39, 4.824, 19.806], [10.28, 8.404, 16.875], [4.462, 8.178, 14.968], [3.7, 2.65, 15.557], [5.565, 5.059, 19.992], [7.802, 1.418, 16.119], [5.361, 5.592, 14.795], [2.401, 1.176, 16.624], [7.114, 5.703, 13.778], [4.641, 3.981, 14.609], [6.072, 0.472, 15.138], [9.353, 4.385, 15.288], [0.736, 9.236, 15.451], [4.952, 7.083, 13.55], [8.274, 5.824, 15.126], [1.639, 1.278, 18.342], [6.102, 8.853, 15.572], [1.758, 0.275, 15.115], [9.66, 3.077, 12.656], [0.192, 8.414, 12.419], [6.517, 6.933, 12.608], [3.06, 1.562, 14.177], [8.227, 1.37, 19.218]]}, "structure_after_r2SCAN": {"cell_angstrom": [10.5, 10.5, 29.0], "elements": "O Si O O Si Si O O O O O Si O Si O Si O O Si O O O O Si Si O Si O Si O Si O O O Si Si O O Si O O O Si O Si O Si Si Si O O O Si Si O O O Si O O O O O O O Si O O O O O O O O O Hf Hf O O O O O O O O Hf O O O O O O O Hf O O O O O O Hf Hf O O O O Hf O Hf Hf O O O Hf Hf O O O O Hf O O O Hf O Hf O O O Hf Hf Hf O Hf O Hf O Hf Hf Hf Hf O O Hf Ti Ti O O Ti O O O Li O O O Ti Ti O Ti O O Li O O", "tags": "100000110010011000101101101111001010101110010001001100001110001000001010212211122222122112221212211112211111122111121221112122222222221111221111111111111111111111111", "positions_angstrom": [[8.475, 9.385, 9.817], [5.124, 1.172, 6.414], [5.323, 3.706, 8.752], [8.865, 1.651, 6.117], [7.66, 2.62, 6.636], [10.136, 1.412, 7.087], [7.722, 1.353, 12.514], [3.628, 0.301, 10.834], [8.237, 4.099, 6.384], [4.528, 6.225, 8.758], [10.18, 0.351, 12.205], [8.641, 9.618, 8.244], [7.549, 8.554, 5.393], [3.47, 0.934, 12.472], [3.197, 2.476, 11.987], [0.167, 6.698, 8.778], [8.772, 8.165, 7.542], [3.753, 8.69, 9.219], [2.841, 10.005, 9.672], [9.89, 0.076, 7.966], [9.906, 4.275, 10.366], [5.12, 0.852, 12.791], [0.75, 8.021, 7.982], [9.78, 7.253, 11.771], [0.873, 9.796, 11.921], [2.434, 0.303, 8.278], [7.35, 8.65, 10.701], [8.165, 7.63, 11.704], [2.352, 3.437, 11.065], [3.266, 4.342, 10.108], [5.025, 7.752, 8.803], [9.002, 6.321, 5.574], [6.166, 1.726, 10.449], [10.246, 2.674, 8.116], [9.225, 1.615, 11.972], [6.013, 2.256, 8.949], [3.628, 9.167, 14.776], [3.163, 4.462, 7.355], [10.287, 2.827, 9.703], [1.456, 4.425, 12.008], [6.572, 9.75, 11.53], [3.552, 1.296, 6.034], [1.809, 5.321, 7.053], [2.136, 10.321, 12.813], [9.44, 5.14, 6.602], [1.423, 5.681, 8.606], [2.34, 0.419, 6.668], [10.347, 4.387, 11.947], [8.935, 7.883, 5.934], [7.305, 10.165, 7.52], [1.407, 9.605, 10.397], [5.405, 1.273, 16.224], [4.047, 4.688, 8.747], [1.264, 8.144, 6.433], [5.156, 1.198, 8.052], [0.493, 4.634, 6.332], [6.267, 7.799, 9.866], [6.356, 0.834, 11.785], [9.225, 1.798, 10.359], [9.471, 5.82, 8.08], [0.996, 1.225, 6.263], [10.416, 8.448, 5.529], [9.84, 5.819, 12.558], [2.024, 6.709, 6.186], [6.22, 2.295, 5.924], [6.49, 9.203, 6.472], [7.465, 2.416, 8.24], [5.609, 8.139, 7.327], [10.273, 7.067, 10.262], [2.268, 9.375, 6.146], [1.306, 2.527, 10.192], [5.518, 10.246, 5.737], [4.747, 4.534, 23.5], [0.798, 6.138, 17.679], [7.232, 9.782, 21.733], [8.707, 2.783, 23.12], [10.044, 6.069, 19.411], [3.746, 8.104, 18.83], [8.671, 4.452, 19.726], [1.982, 2.779, 21.734], [4.75, 8.031, 23.497], [7.229, 2.784, 21.737], [9.954, 2.791, 21.532], [4.75, 1.032, 23.497], [4.575, 6.277, 15.794], [6.117, 4.534, 22.027], [4.707, 9.785, 21.54], [0.514, 1.02, 15.095], [0.803, 9.851, 17.93], [1.982, 6.279, 21.736], [2.307, 1.027, 23.547], [10.002, 1.035, 23.486], [8.379, 3.002, 17.697], [0.868, 4.53, 22.019], [7.139, 5.089, 16.14], [7.561, 8.034, 23.548], [2.306, 4.527, 23.549], [0.589, 1.065, 19.871], [8.998, 8.928, 17.756], [3.186, 0.134, 19.31], [9.737, 2.175, 16.013], [0.872, 8.029, 22.017], [4.703, 6.285, 21.542], [3.519, 4.919, 18.918], [9.132, 7.133, 15.706], [5.711, 1.187, 19.709], [4.921, 9.645, 19.371], [2.886, 3.552, 16.317], [7.234, 4.724, 18.272], [0.872, 1.029, 22.016], [7.562, 1.032, 23.547], [6.388, 9.733, 17.921], [6.038, 8.047, 20.017], [7.276, 7.973, 17.237], [4.608, 2.995, 19.444], [2.307, 8.031, 23.548], [8.522, 6.438, 18.198], [7.231, 6.282, 21.738], [1.984, 9.78, 21.731], [1.946, 4.244, 17.876], [2.772, 2.571, 18.81], [0.44, 2.602, 17.666], [10.0, 4.535, 23.493], [9.685, 2.696, 19.358], [10.002, 8.031, 23.488], [8.708, 6.281, 23.121], [4.702, 2.788, 21.542], [9.955, 6.284, 21.532], [7.56, 4.532, 23.55], [3.452, 2.778, 23.126], [8.708, 9.781, 23.118], [6.119, 1.032, 22.026], [9.958, 9.783, 21.532], [3.454, 9.779, 23.124], [10.682, 7.971, 19.842], [6.931, 1.342, 17.652], [6.051, 6.469, 17.974], [4.672, 6.516, 19.389], [3.454, 6.279, 23.126], [6.12, 8.033, 22.025], [9.916, 9.868, 19.362], [5.842, 3.143, 17.898], [0.723, 4.39, 19.765], [10.626, 7.983, 16.833], [4.784, 7.823, 14.833], [4.032, 2.292, 15.546], [5.91, 4.613, 19.933], [8.12, 0.993, 16.067], [5.679, 5.22, 14.745], [2.728, 0.753, 16.592], [7.402, 5.308, 13.708], [4.988, 3.595, 14.586], [6.427, 0.043, 15.133], [9.651, 4.004, 15.242], [1.109, 8.813, 15.434], [5.253, 6.689, 13.454], [8.578, 5.446, 15.054], [1.986, 0.852, 18.31], [6.425, 8.437, 15.495], [2.056, -0.1, 15.076], [9.759, 3.021, 12.628], [0.215, 8.38, 12.426], [6.752, 6.441, 12.451], [3.226, 1.335, 14.175], [8.578, 0.934, 19.155]]}, "run_times": ["melt and quench of 2 cells with the learned potential PET-MAD, 64 runs (165 atoms): 2,270 to 5,485 s each on 4 vCPUs (AMD EPYC, Intel Xeon).", "r²SCAN relaxation, 128 runs (165 atoms): 124 to 843 s each on 16 vCPUs (AMD EPYC, Intel Xeon).", "HSE06 single point, 4 runs (165 atoms): 485 to 1,230 s each on 16 vCPUs (AMD EPYC, Intel Xeon)."]}